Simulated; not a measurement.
{"material": "MgEr on InAlP₂(001)", "family": "metallic compounds on III–V and II–VI semiconductors", "design": {"semiconductor": "InAlP2", "face": "(001)", "contact": "MgEr"}, "name": "MgEr on InAlP₂(001)", "semiconductor": "InAlP2", "semiconductor_face": "(001)", "contact": "MgEr", "contact_structure": "relaxed from COD 1524576", "contact_space_group": "Pm-3m", "spin": "none, so any magnetic order is left out", "terminating_element": null, "segregated_element": null, "method": "Periodic cells of alternating semiconductor and contact, each with two interfaces and its own orientation of the contact, which takes the strain. The learned potential PET-MAD chose each cell's endings and arrangement. Our DFT code then relaxed all but the semiconductor's middle in r²SCAN (PAW, 480 eV). A barrier joins r²SCAN's Fermi level to the bulk's HSE06 band edges through the electrostatic potential in that middle, with spin–orbit coupling in the valence edge. It and the interface energy are means of the cell's two interfaces. The interface energy is against the bulk semiconductor and the strained contact, whose strain energy is the learned potential's, at the chemical potentials given, which are in the middle of any range that is left free, and against the pure element for any added atoms. That with no reservoir has each cell at the potentials that favour it least, of those that the two crystals allow with the difference between the two mixed elements held as given. A relaxation has settled once its forces are under 0.12 eV/Å and the next step promises under 0.03 eV, or once they are under 0.35 eV/Å and two steps have gained under 0.03 eV.", "check_against_measurements": {"summary": "This method failed its comparison with measurements on such contacts. Against 47 published barriers of cleanly laid contacts on III–V crystals, nearly all pure metals and two on an antimony-covered face, it was 0.30 eV off (root mean square), and 0.19 eV too low on average. The difference between two contacts on one crystal was 0.22 eV off, which is worse than the 0.17 eV of predicting none, though the difference between two semiconductors under one metal did beat that. These compounds, the ordered alloys and interface energies are unchecked. So these values are this method's, and aren't known to be a real contact's.", "properties": {}}, "known_limit": "Where our DFT code holds a lanthanide's 4f shell in the core, it uses pslibrary's PAW files with an added f projector. That projector was set by agreement with VASP, so a repeat in VASP isn't wholly independent.", "notes": ["the 4f electrons of Er are held in the core, as for a trivalent atom", "every interface is clean and at 0 K; the search lets the outer 3 to 4 Å of each crystal mix, which for a reactive metal can take up most or all of the contact, as that may be only 11 Å thick", "the search is short and can miss the lowest arrangement, and the barriers have no image lowering or band bending", "the k-mesh is shifted to leave out the zone's centre, so states at a band's very edge aren't sampled; a negative barrier means that the Fermi level lies in the band, and its size is rough", "VASP supplied the band edges' small steps from the k-mesh to the true extrema, and the spin–orbit shift", "the learned potential was given Y in place of Er", "the two mixed elements' chemical potentials differ as the energies of formation of InP and AlP do, or as nearly as the contact allows", "InAlP₂ is an ordered crystal, which stands for the alloy with equal parts"], "caution": "Some of these results are doubtful; see the notes after them.", "electron_barrier_eV": 0.82, "hole_barrier_eV": 1.41, "hse06_band_gap_eV": 2.23, "interface_energy_J_per_m2": -1.98, "interface_energy_with_no_reservoir_J_per_m2": -1.66, "values_are": "means over the cells", "cells_without_a_result": 0, "barrier_standard_error_eV": 0.36, "barrier_standard_error_is": "from the difference between a cell's two interfaces", "chemical_potentials_against_the_elements_eV": {"In": -0.36, "Al": -1.1, "P": -0.36, "Mg": -0.09, "Er": -0.09}, "cells": [{"contact_face": "(100)", "contact_strains_percent": [-4.6, -4.6], "area_angstrom2": 64.4, "formula": "Al16Er20In16Mg15P39", "electron_barrier_eV": 0.69, "hole_barrier_eV": 1.54, "interface_energy_J_per_m2": -2.18, "rough_electron_barriers_at_the_semiconductors_upper_and_lower_faces_from_the_field_in_its_middle_eV": [0.02, 1.37], "k_mesh": [4, 4, 1], "largest_force_eV_per_angstrom": 0.056, "relaxation_settled": true, "thickest_mixed_layer_angstrom": 5.7, "contact_atoms": 35, "contact_atoms_over_3.6_angstrom_from_the_semiconductors": 5, "structure_from_the_learned_potential": {"lattice_angstrom": [[8.024, 0.0, 0.0], [0.0, 8.024, 0.0], [-0.256, 1.217, 39.16]], "species": ["Mg", "Mg", "Mg", "Mg", "Mg", "P", "P", "P", "P", "Er", "Er", "Er", "Er", "P", "Er", "In", "In", "In", "In", "Er", "P", "P", "P", "P", "Al", "Al", "Al", "Al", "P", "P", "P", "P", "In", "In", "In", "In", "P", "P", "P", "P", "Al", "Al", "Al", "Al", "P", "P", "P", "P", "In", "In", "In", "In", "P", "P", "P", "P", "Al", "Al", "Al", "Al", "P", "P", "P", "P", "In", "In", "In", "In", "P", "P", "P", "P", "Al", "Al", "Al", "Al", "Er", "Er", "P", "P", "P", "P", "Er", "Er", "Mg", "Mg", "Mg", "Mg", "Mg", "P", "P", "Er", "Er", "Er", "Er", "Er", "Mg", "Mg", "Mg", "Mg", "Mg", "Er", "Er", "Er", "Er", "Er"], "cartesian_positions_angstrom": [[0.843, 6.358, -15.93], [2.51, 3.71, -16.059], [7.664, 1.131, -15.615], [3.919, 8.48, -15.622], [5.839, 5.327, -15.631], [3.353, 6.007, -14.865], [5.694, 2.496, -14.668], [1.948, 1.856, -14.494], [7.284, 6.437, -13.731], [0.088, 3.659, -13.522], [1.747, 7.503, -12.955], [5.743, 0.452, -12.714], [3.889, 3.884, -12.944], [1.698, 4.971, -11.619], [7.205, 5.855, -10.746], [0.154, 1.16, -10.803], [3.197, 1.356, -10.85], [4.089, 6.418, -10.832], [5.82, 2.927, -10.156], [1.998, 4.055, -9.093], [-0.023, 2.118, -8.352], [0.074, 5.978, -8.258], [3.981, 2.045, -8.371], [4.008, 5.968, -8.318], [0.026, 8.049, -7.062], [4.009, -0.018, -7.059], [7.896, 4.072, -6.929], [4.107, 4.018, -6.96], [6.025, 0.006, -5.73], [5.99, 3.999, -5.611], [2.019, 0.02, -5.713], [2.002, 4.003, -5.728], [6.018, 6.018, -4.14], [6.018, 2.006, -4.14], [2.006, 6.018, -4.14], [2.006, 2.006, -4.14], [0.0, 6.018, -2.588], [0.0, 2.006, -2.588], [4.012, 6.018, -2.588], [4.012, 2.006, -2.588], [0.0, 0.0, -1.294], [8.024, 4.012, -1.294], [4.012, 8.024, -1.294], [4.012, 4.012, -1.294], [6.018, 0.0, 0.0], [6.018, 4.012, 0.0], [2.006, 0.0, 0.0], [2.006, 4.012, 0.0], [6.018, 6.018, 1.552], [6.018, 2.006, 1.552], [2.006, 6.018, 1.552], [2.006, 2.006, 1.552], [0.0, 6.018, 3.104], [0.0, 2.006, 3.104], [4.012, 6.018, 3.104], [4.012, 2.006, 3.104], [0.0, 0.0, 4.398], [8.024, 4.012, 4.398], [4.012, 8.024, 4.398], [4.012, 4.012, 4.398], [6.016, 0.004, 5.737], [6.015, 3.989, 5.727], [2.007, -0.013, 5.704], [2.009, 4.02, 5.69], [1.999, 6.008, 7.228], [2.015, 2.014, 7.199], [6.004, 6.002, 7.251], [6.005, 2.003, 7.305], [0.083, 1.998, 8.882], [3.966, 5.996, 8.898], [3.922, 2.015, 8.927], [0.031, 5.962, 8.886], [4.705, 8.001, 10.007], [7.352, 3.965, 10.059], [7.349, -0.02, 9.968], [4.665, 4.024, 10.088], [1.949, 5.992, 11.26], [2.025, 1.901, 11.301], [3.954, 7.936, 12.254], [0.153, 3.934, 12.298], [0.121, 7.98, 12.186], [3.946, 4.077, 12.361], [6.012, 1.944, 12.176], [6.261, 5.985, 12.92], [2.102, 3.383, 14.1], [3.276, 6.176, 14.227], [1.027, 0.328, 14.624], [4.102, 1.087, 14.712], [7.331, 2.932, 14.847], [5.495, 6.542, 15.519], [2.337, 4.754, 16.27], [7.905, 5.648, 16.835], [4.856, 3.888, 16.485], [1.566, 2.266, 17.11], [6.441, 0.72, 16.974], [3.235, 7.221, 17.196], [2.594, 4.707, 19.073], [7.022, 3.208, 18.935], [4.052, 1.791, 19.07], [0.83, -0.152, 19.051], [5.494, 6.051, 19.106], [7.99, 5.478, 20.89], [5.018, 3.833, 21.568], [1.489, 2.349, 21.096], [6.416, 0.615, 20.873], [3.213, 7.25, 21.242]]}, "structure_relaxed_in_r2scan": {"lattice_angstrom": [[8.024, 0.0, 0.0], [0.0, 8.024, 0.0], [-0.244, 1.193, 38.893]], "species": ["Mg", "Mg", "Mg", "Mg", "Mg", "P", "P", "P", "P", "Er", "Er", "Er", "Er", "P", "Er", "In", "In", "In", "In", "Er", "P", "P", "P", "P", "Al", "Al", "Al", "Al", "P", "P", "P", "P", "In", "In", "In", "In", "P", "P", "P", "P", "Al", "Al", "Al", "Al", "P", "P", "P", "P", "In", "In", "In", "In", "P", "P", "P", "P", "Al", "Al", "Al", "Al", "P", "P", "P", "P", "In", "In", "In", "In", "P", "P", "P", "P", "Al", "Al", "Al", "Al", "Er", "Er", "P", "P", "P", "P", "Er", "Er", "Mg", "Mg", "Mg", "Mg", "Mg", "P", "P", "Er", "Er", "Er", "Er", "Er", "Mg", "Mg", "Mg", "Mg", "Mg", "Er", "Er", "Er", "Er", "Er"], "cartesian_positions_angstrom": [[0.8, 6.382, -15.832], [2.446, 3.756, -16.013], [7.578, 1.13, -15.51], [3.918, 8.561, -15.538], [5.841, 5.428, -15.524], [3.336, 6.074, -14.793], [5.655, 2.512, -14.545], [1.891, 1.894, -14.445], [7.299, 6.381, -13.613], [0.022, 3.614, -13.358], [1.735, 7.493, -12.921], [5.696, 0.38, -12.673], [3.767, 3.847, -12.926], [1.688, 5.02, -11.588], [7.218, 5.904, -10.686], [0.096, 1.145, -10.815], [3.17, 1.377, -10.874], [4.103, 6.409, -10.805], [5.806, 2.982, -10.287], [2.01, 4.067, -9.109], [0.054, 2.084, -8.348], [0.168, 5.963, -8.231], [4.019, 2.047, -8.415], [3.988, 5.964, -8.304], [0.055, 8.047, -7.054], [4.011, -0.006, -7.064], [7.913, 4.034, -6.945], [4.114, 4.0, -6.97], [6.038, 0.002, -5.729], [6.004, 3.999, -5.614], [2.032, 0.016, -5.69], [2.012, 3.999, -5.715], [6.018, 6.018, -4.14], [6.018, 2.006, -4.14], [2.006, 6.018, -4.14], [2.006, 2.006, -4.14], [0.0, 6.018, -2.588], [0.0, 2.006, -2.588], [4.012, 6.018, -2.588], [4.012, 2.006, -2.588], [0.0, 0.0, -1.294], [8.024, 4.012, -1.294], [4.012, 8.024, -1.294], [4.012, 4.012, -1.294], [6.018, 0.0, 0.0], [6.018, 4.012, 0.0], [2.006, 0.0, 0.0], [2.006, 4.012, 0.0], [6.018, 6.018, 1.552], [6.018, 2.006, 1.552], [2.006, 6.018, 1.552], [2.006, 2.006, 1.552], [0.0, 6.018, 3.104], [0.0, 2.006, 3.104], [4.012, 6.018, 3.104], [4.012, 2.006, 3.104], [0.0, 0.0, 4.398], [8.024, 4.012, 4.398], [4.012, 8.024, 4.398], [4.012, 4.012, 4.398], [6.013, -0.001, 5.756], [6.015, 3.987, 5.744], [2.008, -0.02, 5.683], [2.009, 4.024, 5.681], [2.03, 6.012, 7.245], [2.033, 2.004, 7.187], [6.02, 5.995, 7.292], [6.007, 1.997, 7.34], [0.105, 1.958, 8.883], [3.982, 5.974, 8.948], [3.91, 1.984, 8.953], [0.062, 5.952, 8.916], [4.737, 7.993, 10.071], [7.366, 3.927, 10.064], [7.375, -0.044, 10.01], [4.719, 3.973, 10.143], [2.005, 5.94, 11.273], [2.071, 1.898, 11.323], [3.937, 7.962, 12.297], [0.207, 3.879, 12.263], [0.196, 7.925, 12.209], [3.971, 4.034, 12.399], [6.066, 1.872, 12.243], [6.377, 5.888, 13.088], [2.058, 3.462, 14.118], [3.232, 6.239, 14.233], [0.97, 0.391, 14.666], [4.067, 1.134, 14.772], [7.298, 3.057, 14.896], [5.432, 6.619, 15.571], [2.342, 4.826, 16.294], [7.889, 5.687, 16.781], [4.834, 3.926, 16.471], [1.557, 2.328, 17.045], [6.443, 0.765, 16.953], [3.21, 7.27, 17.174], [2.576, 4.73, 19.046], [7.011, 3.232, 18.853], [3.995, 1.792, 19.002], [0.842, -0.066, 18.986], [5.481, 6.083, 19.014], [7.986, 5.552, 20.715], [5.063, 3.858, 21.447], [1.392, 2.362, 21.04], [6.399, 0.635, 20.727], [3.212, 7.3, 21.135]]}}, {"contact_face": "(110)", "contact_strains_percent": [6.6, 0.5], "area_angstrom2": 64.4, "formula": "Al16Er22In16Mg15P36", "electron_barrier_eV": 0.94, "hole_barrier_eV": 1.29, "interface_energy_J_per_m2": -1.78, "rough_electron_barriers_at_the_semiconductors_upper_and_lower_faces_from_the_field_in_its_middle_eV": [1.22, 0.67], "depth_of_the_deepest_atom_whose_bonding_differs_from_the_bulks_angstrom": 5.7, "k_mesh": [6, 2, 1], "largest_force_eV_per_angstrom": 0.055, "relaxation_settled": true, "thickest_mixed_layer_angstrom": 5.6, "contact_atoms": 37, "contact_atoms_over_3.6_angstrom_from_the_semiconductors": 12, "structure_from_the_learned_potential": {"lattice_angstrom": [[4.012, 4.012, 0.0], [-8.024, 8.024, 0.0], [-1.416, -1.098, 39.32]], "species": ["Mg", "Er", "Mg", "Er", "Er", "Mg", "P", "P", "P", "P", "Er", "Er", "Er", "Mg", "In", "Er", "Mg", "In", "In", "In", "Er", "P", "P", "P", "P", "Al", "Al", "Al", "Al", "P", "P", "P", "P", "In", "In", "In", "In", "P", "P", "P", "P", "Al", "Al", "Al", "Al", "P", "P", "P", "P", "In", "In", "In", "In", "P", "P", "P", "P", "Al", "Al", "Al", "Al", "P", "P", "P", "P", "In", "In", "In", "In", "Er", "Al", "P", "P", "P", "P", "Er", "Al", "Al", "Al", "Er", "Mg", "Er", "Er", "P", "P", "P", "P", "Er", "Mg", "Mg", "Er", "Mg", "Er", "Er", "Er", "Er", "Mg", "Mg", "Mg", "Er", "Er", "Er", "Mg", "Mg", "Mg"], "cartesian_positions_angstrom": [[-4.045, 8.477, -16.016], [-4.206, 5.119, -16.029], [-0.896, 5.841, -15.597], [-1.714, 2.495, -15.856], [-7.228, 7.608, -15.658], [1.605, 2.898, -15.895], [0.438, 7.375, -13.885], [-4.835, 6.789, -14.02], [0.061, 1.924, -13.892], [-4.325, 10.305, -13.482], [-2.359, 8.31, -13.394], [1.851, 4.191, -12.864], [-6.299, 8.393, -12.447], [-1.412, 3.371, -12.359], [-0.543, 6.18, -11.646], [-3.771, 5.576, -11.642], [-3.814, 9.697, -11.027], [1.746, 2.499, -9.882], [1.971, 5.576, -9.927], [-5.844, 7.262, -9.688], [-1.919, 7.836, -9.265], [-3.904, 5.941, -8.516], [-3.968, 10.001, -8.36], [-0.07, 6.022, -8.334], [-0.117, 2.06, -8.236], [-0.033, 4.077, -6.991], [-4.011, 12.036, -7.017], [-4.084, 7.996, -6.986], [-3.87, 3.954, -6.974], [-1.983, 8.021, -5.769], [-6.038, 8.01, -5.691], [2.001, 4.002, -5.71], [-1.972, 4.031, -5.641], [-2.006, 6.018, -4.14], [-2.006, 10.03, -4.14], [2.006, 2.006, -4.14], [2.006, 6.018, -4.14], [0.0, 6.018, -2.588], [-4.012, 6.018, -2.588], [-4.012, 10.03, -2.588], [0.0, 2.006, -2.588], [0.0, 8.024, -1.294], [-4.012, 8.024, -1.294], [0.0, 0.0, -1.294], [0.0, 4.012, -1.294], [-2.006, 8.024, 0.0], [-6.018, 8.024, 0.0], [2.006, 4.012, 0.0], [-2.006, 4.012, 0.0], [-2.006, 6.018, 1.552], [-2.006, 10.03, 1.552], [2.006, 2.006, 1.552], [2.006, 6.018, 1.552], [0.0, 6.018, 3.104], [-4.012, 6.018, 3.104], [-4.012, 10.03, 3.104], [0.0, 2.006, 3.104], [0.0, 8.024, 4.398], [-4.012, 8.024, 4.398], [0.0, 0.0, 4.398], [0.0, 4.012, 4.398], [-2.016, 8.002, 5.685], [-6.009, 8.112, 5.674], [2.057, 3.969, 5.736], [-2.077, 4.028, 5.821], [-1.204, 1.9, 7.181], [-2.957, 6.226, 7.314], [-2.204, 10.147, 7.286], [-5.25, 9.986, 7.339], [-0.161, 7.555, 7.787], [0.592, 2.865, 9.041], [0.505, 5.25, 9.4], [-0.634, 8.458, 10.402], [-4.084, 8.061, 10.105], [-3.761, 11.762, 10.019], [-2.192, 6.045, 10.351], [-5.715, 6.553, 10.723], [-5.333, 10.026, 10.454], [2.675, 5.742, 10.395], [0.315, 3.983, 12.003], [0.322, 7.811, 12.659], [-3.79, 12.11, 12.673], [-3.509, 8.288, 12.752], [-1.689, 10.49, 13.451], [-1.824, 5.735, 13.187], [2.23, 2.142, 13.002], [2.239, 6.009, 12.797], [-1.312, 3.366, 15.194], [-0.531, 6.65, 15.363], [2.156, 4.08, 15.231], [1.88, 0.724, 15.488], [-2.95, 9.527, 15.62], [-3.733, 5.953, 15.405], [-1.795, 8.02, 18.184], [3.54, 2.795, 18.083], [0.886, 5.351, 18.012], [-2.405, 4.671, 18.113], [-5.099, 7.268, 18.137], [0.149, 2.121, 17.978], [-3.669, 6.077, 20.858], [1.576, 0.808, 20.622], [-1.055, 3.437, 20.843], [-0.31, 6.685, 20.677], [-3.087, 9.564, 20.805], [2.328, 4.12, 20.822]]}, "structure_relaxed_in_r2scan": {"lattice_angstrom": [[4.012, 4.012, 0.0], [-8.024, 8.024, 0.0], [-1.435, -1.155, 39.054]], "species": ["Mg", "Er", "Mg", "Er", "Er", "Mg", "P", "P", "P", "P", "Er", "Er", "Er", "Mg", "In", "Er", "Mg", "In", "In", "In", "Er", "P", "P", "P", "P", "Al", "Al", "Al", "Al", "P", "P", "P", "P", "In", "In", "In", "In", "P", "P", "P", "P", "Al", "Al", "Al", "Al", "P", "P", "P", "P", "In", "In", "In", "In", "P", "P", "P", "P", "Al", "Al", "Al", "Al", "P", "P", "P", "P", "In", "In", "In", "In", "Er", "Al", "P", "P", "P", "P", "Er", "Al", "Al", "Al", "Er", "Mg", "Er", "Er", "P", "P", "P", "P", "Er", "Mg", "Mg", "Er", "Mg", "Er", "Er", "Er", "Er", "Mg", "Mg", "Mg", "Er", "Er", "Er", "Mg", "Mg", "Mg"], "cartesian_positions_angstrom": [[-4.058, 8.479, -15.939], [-4.216, 5.154, -15.875], [-0.924, 5.921, -15.565], [-1.75, 2.554, -15.716], [-7.253, 7.629, -15.58], [1.542, 2.932, -15.824], [0.453, 7.478, -13.786], [-4.894, 6.837, -13.945], [0.021, 1.886, -13.82], [-4.293, 10.331, -13.356], [-2.413, 8.301, -13.266], [1.884, 4.13, -12.737], [-6.322, 8.412, -12.397], [-1.378, 3.315, -12.23], [-0.605, 6.142, -11.635], [-3.774, 5.564, -11.714], [-3.822, 9.716, -10.942], [1.68, 2.489, -9.906], [1.968, 5.562, -9.875], [-5.792, 7.28, -9.683], [-1.916, 7.854, -9.28], [-3.869, 5.933, -8.541], [-3.953, 9.964, -8.379], [-0.086, 6.019, -8.33], [-0.118, 2.061, -8.2], [-0.024, 4.08, -6.974], [-4.003, 12.014, -7.032], [-4.082, 7.949, -7.0], [-3.872, 3.957, -6.983], [-1.986, 8.02, -5.785], [-6.035, 8.008, -5.692], [2.016, 4.006, -5.711], [-1.975, 4.027, -5.638], [-2.006, 6.018, -4.14], [-2.006, 10.03, -4.14], [2.006, 2.006, -4.14], [2.006, 6.018, -4.14], [0.0, 6.018, -2.588], [-4.012, 6.018, -2.588], [-4.012, 10.03, -2.588], [0.0, 2.006, -2.588], [0.0, 8.024, -1.294], [-4.012, 8.024, -1.294], [0.0, 0.0, -1.294], [0.0, 4.012, -1.294], [-2.006, 8.024, 0.0], [-6.018, 8.024, 0.0], [2.006, 4.012, 0.0], [-2.006, 4.012, 0.0], [-2.006, 6.018, 1.552], [-2.006, 10.03, 1.552], [2.006, 2.006, 1.552], [2.006, 6.018, 1.552], [0.0, 6.018, 3.104], [-4.012, 6.018, 3.104], [-4.012, 10.03, 3.104], [0.0, 2.006, 3.104], [0.0, 8.024, 4.398], [-4.012, 8.024, 4.398], [0.0, 0.0, 4.398], [0.0, 4.012, 4.398], [-2.019, 8.017, 5.689], [-6.015, 8.117, 5.663], [2.059, 3.994, 5.721], [-2.103, 4.029, 5.863], [-1.194, 1.907, 7.22], [-2.961, 6.263, 7.349], [-2.186, 10.166, 7.306], [-5.255, 10.01, 7.312], [-0.183, 7.608, 7.825], [0.623, 2.942, 9.061], [0.586, 5.306, 9.383], [-0.624, 8.476, 10.448], [-4.043, 8.049, 10.146], [-3.783, 11.788, 10.049], [-2.111, 6.062, 10.373], [-5.722, 6.567, 10.684], [-5.338, 10.031, 10.486], [2.719, 5.785, 10.392], [0.412, 3.968, 12.023], [0.399, 7.765, 12.653], [-3.73, 12.156, 12.652], [-3.37, 8.326, 12.716], [-1.651, 10.584, 13.426], [-1.742, 5.687, 13.123], [2.358, 2.144, 13.018], [2.327, 6.011, 12.777], [-1.33, 3.419, 15.119], [-0.521, 6.7, 15.279], [2.203, 4.087, 15.216], [1.917, 0.732, 15.431], [-2.943, 9.562, 15.558], [-3.717, 5.921, 15.278], [-1.825, 7.994, 18.103], [3.518, 2.768, 18.038], [0.847, 5.355, 17.953], [-2.447, 4.682, 18.027], [-5.119, 7.222, 18.054], [0.121, 2.095, 17.874], [-3.67, 6.066, 20.742], [1.584, 0.811, 20.479], [-1.074, 3.445, 20.702], [-0.349, 6.685, 20.598], [-3.059, 9.549, 20.674], [2.305, 4.144, 20.699]]}}], "notes_on_the_results": {"notes": ["in cells 1 and 2 the two interfaces together are rich in the semiconductor's anions, as the search could choose among a face's endings and add atoms; a real contact with fewer to draw on could have another barrier", "at electron barriers under 0.08 eV the Fermi level is inside r²SCAN's own conduction band, whose electrons may hold the barrier up", "in all of its cells the two crystals have mixed, so the interface isn't abrupt: the barrier there is that of the mixed layer found, and not of the contact's own crystal and face, and the interface energy includes the heat of that reaction, as far as this thin cell and short search let it go", "the search could add or remove atoms at the chemical potentials given, as if from a reservoir, and the interface energy includes what that gained; had the two crystals been their only source, with pure elements left over or the alloy's proportions shifted, the same cells would give −1.66 J/m², or less if those elements reacted in turn", "along (001) this ordered alloy is a stack of pure planes, and the search tried only three of each face's four endings, so which parent compound's layer meets the contact, and a surplus of up to a plane, may come from that limit or from only a slight preference"]}, "run_times": ["structure search with the learned potential PET-MAD, 6 runs (102 to 149 atoms): 359 to 667 s each on 16 vCPUs (AMD EPYC, Intel Xeon).", "r²SCAN relaxation in our DFT code, 2 runs (105 to 106 atoms): 108 to 110 s each on 16 vCPUs (AMD EPYC, Intel Xeon).", "r²SCAN single point in our DFT code (106 atoms): 338 s on 16 vCPUs (AMD EPYC).", "r²SCAN single point in our DFT code (105 atoms): 78 s on 16 vCPUs (AMD EPYC)."]}